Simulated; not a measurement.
{"formula": "Rb2CaSnO4", "space_group": "I-4", "property": "electric field gradients and quadrupole couplings", "method": {"name": "r²SCAN", "program": "dft", "known_error": "In our tests on 74 crystals, 83 quadrupole couplings of various elements lay typically 10% from the measured ones, and within 25% four times in five, though small ones can be far off."}, "notes": ["The gradients are for atoms at rest. Vzz is the tensor's principal value of largest size. A coupling is the size of eQVzz/h, for the isotope's tabulated quadrupole moment Q (Stone, IAEA, INDC(NDS)-0833, 2021). A site's number counts its element's sites in the structure's order.", "Spin–orbit coupling is left out, which can move the gradients at and beside Sn. In our tests it moved some heavy elements' by next to nothing, and Bi's in Bi₂Se₃ by over half.", "The remaining notes are on the crystal's structure and ground state.", "The gap in r²SCAN is typically 20 to 30% too narrow, by our tests."], "structure": {"cell": {"a": 6.218, "c": 8.441}, "sites": [["Rb", "2a", 0, 0, 0], ["Rb", "2c", 0, 0.5, 0.25], ["Ca", "2b", 0, 0, 0.5], ["Sn", "2d", 0, 0.5, 0.75], ["O", "8g", 0.1472, 0.2751, 0.6277]], "relaxed_in": "r²SCAN", "starting_structure": "a calculated one from the Alexandria database"}, "values": {"sites": {"Rb1": {"Vzz_1e21_V_per_m2": 5.92, "asymmetry": 0.0, "Vzz_axis": "along c", "isotope": "87Rb", "quadrupole_coupling_size_MHz": 19.1, "highest_NQR_line_MHz": 9.56}, "Rb2": {"Vzz_1e21_V_per_m2": 3.6, "asymmetry": 0.0, "Vzz_axis": "along c", "isotope": "87Rb", "quadrupole_coupling_size_MHz": 11.6, "highest_NQR_line_MHz": 5.81}, "Ca": {"Vzz_1e21_V_per_m2": 3.14, "asymmetry": 0.0, "isotope": "43Ca", "quadrupole_coupling_size_MHz": 3.1, "highest_NQR_line_MHz": 0.664}, "Sn": {"Vzz_1e21_V_per_m2": 5.82, "asymmetry": 0.0}, "O": {"Vzz_1e21_V_per_m2": 8.11, "asymmetry": 0.31, "isotope": "17O", "quadrupole_coupling_size_MHz": 5.02, "highest_NQR_line_MHz": 1.48}}}, "ground_state": {"method": "r²SCAN", "program": "dft", "energy_above_hull_meV_per_atom": 66, "magnetic_order": "none"}, "run_times": {"this_property": ["r²SCAN single point with electric field gradients (8 atoms, 6×6×6 k-mesh): 15 s on 4 vCPUs (Intel Xeon)."]}}